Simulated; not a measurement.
{"formula": "FeGeMoO6", "space_group": "P4_2nm", "property": "band gap and magnetic moments under pressure", "method": {"name": "r²SCAN+U (U = 2.5 eV on Fe and 2.7 eV on Mo), from cells of slightly less and more volume with the shape and atoms relaxed, at 0 K", "program": "dft", "known_error": "In our tests of r²SCAN on nine mostly stiff crystals without moments, the gap's dE/d ln V was on average 1.0 eV from the measured one and its dE/dP 7 meV per GPa, though a soft crystal's error per GPa can be many times that, and those tests say nothing of a magnet's slopes."}, "notes": ["The remaining notes are on the crystal's structure and ground state.", "The gap in r²SCAN+U may be too narrow, but a U on Mo or W can also open a gap in a crystal that is really a metal.", "r²SCAN+U can choose the wrong magnetic order, or give one to a crystal that really has none."], "caution": "Some of these results are doubtful; see the notes after them.", "values": {"gap_slope_with_pressure_meV_per_GPa": 3.5, "gap_slope_with_log_volume_eV": -0.83, "least_direct_gap_slope_with_log_volume_eV": -0.83, "log_moment_slope_with_log_volume": 0.19, "hydrostatic_bulk_modulus_GPa": 239}, "structure": {"cell": {"a": 4.528, "c": 9.044}, "sites": [["Fe", "2a", 0, 0, 0], ["Ge", "2a", 0, 0, 0.3373], ["Mo", "2a", 0, 0, 0.6698], ["O", "4c", 0.1897, 0.1897, 0.4991], ["O", "4c", 0.1987, 0.1987, 0.1801], ["O", "4c", 0.2066, 0.2066, 0.836]], "relaxed_in": "r²SCAN+U (U = 2.5 eV on Fe and 2.7 eV on Mo)", "starting_structure": "a calculated one from the Alexandria database"}, "ground_state": {"method": "r²SCAN+U", "program": "dft", "energy_above_hull_meV_per_atom": 13, "band_gap_eV": 1.96, "magnetic_order": "antiferromagnetic"}, "notes_on_the_results": {"notes": ["With 2% less and more volume (steps of 0.02 in ln V), and the shape and atoms relaxed, in the same magnetic order, the pressure changes by +5.01 and −4.56 GPa, which is a bulk modulus of 239 GPa. Each 1% of volume changes a by 0.38% and c by 0.24%.", "The r²SCAN+U gap changes by +16 meV when squeezed and by −18 meV when stretched, so dE/d ln V is −0.83 eV and dE/dP is 3.5 meV per GPa.", "The gap stays direct, so the least direct gap has nearly the same slope.", "The integral of the spin density's size, which is 0.65 μB per atom, changes by −0.38% when squeezed and by +0.38% when stretched, so d ln m/d ln V is 0.19.", "A slope of under 1 eV in the volume is within the method's error, so even its sign is unsure."]}, "run_times": {"this_property": ["r²SCAN+U relaxation in a fixed cell, 5 runs (36 atoms, 100 k-points, spin-polarised): from 29 s (1 step) to 70 s (5 steps) on 16 vCPUs (AMD EPYC), summing to 3.8 min.", "r²SCAN+U single point with band energies, 3 runs (36 atoms, 100 k-points, bands at 32 k-points, spin-polarised): 37 to 41 s each on 16 vCPUs (AMD EPYC), summing to 1.9 min.", "Together these used 92 vCPU-minutes."]}}